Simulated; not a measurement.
{"formula": "TbIr4B4", "space_group": "P4_2/n", "property": "optical response and colour of a metal", "method": {"name": "r²SCAN", "program": "our DFT code", "known_error": "In our tests on 21 metals, its reflectance near 633 nm missed the measured one by 4 percentage points in the median, but by 19 to 28 in copper, TiN and AuAl₂, and in an earlier test by 38 in VN."}, "notes": ["The spectrum is that of independent particles, without local fields or spin–orbit coupling. The free electrons' damping isn't calculated, but taken as 0.1 eV. The transitions between bands are smeared by 0.1 eV, and their lifetimes, which would smooth peaks and dips, are left out.", "A reflectance is a flat surface's at normal incidence, and the colour is that of its mirror reflection in daylight. They and ε are means over polarisations. The film is free-standing and has that mean ε, and the sunlight is AM1.5G. The sphere is far smaller than the wavelength, and a value for a range is a mean over photon energy.", "The 4f electrons of Tb are held in the core, so every transition from or to them is missing.", "The lowest plasmon is taken as the first energy at which ε₁ rises through zero with an ε₂ under 2, or under 5 if that zero is sharp. The strongest peak of energy loss can lie far higher. Over 8 eV ε₁ often grazes zero, so the plasmon can be many eV wide, and another zero could have counted. Its energy hasn't been tested against measurement.", "The remaining notes are on the crystal's structure and ground state.", "Tb is calculated as trivalent, with its 4f electrons held in the core, so their moment and levels are left out. Its PAW file is pslibrary's, regenerated with an added f projector that was set by agreement with VASP.", "The ground state's values with spin–orbit coupling are our DFT code's without it, plus the changes that VASP finds in r²SCAN, since our DFT code can't add it with our PAW files that hold 4f electrons in the core."], "structure": {"origin_choice": 2, "cell": {"a": 7.604, "c": 3.962}, "sites": [["Tb", "2a", 0.25, 0.25, 0.25], ["Ir", "8g", 0.0895, 0.6408, 0.1381], ["B", "8g", 0.0273, 0.9072, 0.1399]], "relaxed_in": "r²SCAN", "starting_structure": "a calculated one from the Materials Project"}, "values": {"unscreened_plasma_energy_of_free_electrons_eV": 2.48, "least_unscreened_plasma_energy_over_polarisations_eV": 1.7, "polarisation_of_plasmon_and_onset": "along c", "lowest_plasmon_eV": 21.65, "interband_onset_eV": null, "reflectance_percent": {"450 nm": 45, "550 nm": 49, "633 nm": 47, "650 nm": 47}, "permittivity_at_633_nm": {"ε1": 12, "ε2": 18}, "interband_ε2": {"0.5 eV": 46, "0.75 eV": 32, "1 eV": 18, "1.25 eV": 18, "1.5 eV": 17, "2 eV": 18, "3 eV": 14, "5 eV": 10}, "colour_CIELAB": {"L*": 75, "a*": -1, "b*": 3, "C*": 3}, "sunlight_absorbed_by_an_opaque_piece_percent": 51, "daylight_through_a_10_nm_film_percent": 23, "width_of_hyperbolic_range_eV": 0.0, "absorption_of_a_small_sphere_in_water_um2_per_um3": {"400 to 700 nm": 11, "700 to 1350 nm": 4.9}, "mean_interband_ε2_from_800_to_2500_nm": 25}, "ground_state": {"method": "r²SCAN", "program": "our DFT code", "energy_above_hull_meV_per_atom": 0, "magnetic_order_without_4f_moments": "none"}, "notes_on_the_results": {"notes": ["The free electrons' plasma energy is 2.48 eV (1.7 across c and 3.6 along c). The plasmon is given for light polarised along c, where the crystal conducts best. That polarisation's ε₁ first rises through zero at 1.26 eV, but with an ε₂ of 19 that is too damped to count as a plasmon. The lowest zero that is sharp, or has little loss, is the plasmon at 21.65 eV.", "For light polarised along c, the ε₂ of the transitions between bands is already over 1 at 0.3 eV, the lowest energy that is looked at, so no onset is given. A clear window, in which it stays under 1 just above the plasmon, is looked for only where the plasmon lies under 5 eV.", "At 633 nm, depending on the polarisation, it reflects 49% across c and 43% along c, a contrast of 5 points by the unrounded values.", "The absorption of a small sphere of it in water has no strong, clear peak between 0.5 and 5 eV, but rises to 45 μm² per μm³ by 5 eV. The sphere's plasmon needs ε₁ near −3.5 and a small ε₂.", "From 0.3 eV, the lowest energy that is looked at, to 1.25 eV, ε₁ is negative for one polarisation and positive for another, and that is the widest of several such stretches. But to count as hyperbolic it has to be larger in size than ε₂ in both, and no such range is 0.05 eV wide. Within that stretch it comes nearest at 0.90 eV, where ε is 12 + 20i across c and −17 + 28i along c."]}, "run_times": {"this_property": ["Our DFT code, r²SCAN single point with independent-particle optics (18 atoms, 252 k-points, 123 empty bands): 26 min on 16 vCPUs (AMD EPYC)."]}}